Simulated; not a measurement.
{"formula": "C2H8Cl2N4NiS2", "space_group": "Cc", "property": "effective masses", "method": {"name": "r²SCAN+rVV10 without spin–orbit coupling or phonons, as the bare bands' conductivity masses, averaged over each edge's carriers at 300 K", "program": "The DFT code and BoltzTraP2 26.3.1"}, "notes": ["A carrier's mass is the harmonic mean over directions.", "The distance to the next band is the least at one k-point, among the states within 0.1 eV of the edge.", "A density-of-states mass is that of one band with both spins which would hold as many carriers.", "The moments are held in their order, which a real crystal may have lost at 300 K. Another order, even of nearly the same energy, can halve or double a heavy mass.", "Values are capped at 50 mₑ. A heavier mass is only rough, and the interpolation's noise can make it far too light.", "Coordinates of k are in the reciprocal axes of the conventional cell.", "The remaining notes are on the crystal's structure and ground state.", "Without a U, the gap in r²SCAN+rVV10 of a compound with moments on an open d shell can be several times too narrow.", "r²SCAN+rVV10 can choose the wrong magnetic order, or give one to a crystal that really has none."], "caution": "Some of these results are doubtful; see the notes after them.", "structure": {"cell": {"a": 8.253, "b": 10.833, "c": 10.854, "beta": 105.17}, "sites": [["Ni", "4a", -0.0019, 0.1913, 0.0076], ["C", "4a", 0.1243, 0.2547, 0.5314], ["C", "4a", 0.343, 0.0338, 0.0861], ["N", "4a", -0.0017, 0.4926, 0.6538], ["N", "4a", 0.0219, 0.1925, 0.5838], ["N", "4a", 0.0781, 0.2805, 0.4074], ["N", "4a", 0.2961, 0.0035, 0.9636], ["H", "4a", 0.045, 0.4511, 0.7396], ["H", "4a", 0.054, 0.8275, 0.1779], ["H", "4a", 0.0815, 0.4702, 0.1102], ["H", "4a", 0.1556, 0.3306, 0.3682], ["H", "4a", 0.1748, -0.0139, 0.4128], ["H", "4a", 0.3776, 0.0389, 0.4219], ["H", "4a", 0.4049, 0.3329, 0.0323], ["H", "4a", 0.4667, 0.2485, 0.8503], ["S", "4a", 0.2065, 0.1018, 0.1613], ["S", "4a", 0.313, 0.3079, 0.6269], ["Cl", "4a", 0.129, 0.6567, 0.4266], ["Cl", "4a", 0.4022, 0.4313, 0.3377]], "relaxed_in": "r²SCAN+rVV10", "starting_structure": "a measured one from the Crystallography Open Database"}, "values": {"electron_mass_mₑ": "over 50", "electron_masses_by_direction_mₑ": {"along [101]": "over 50", "at 17° from [10−1]": "over 50", "along b": "over 50"}, "electron_density_of_states_mass_mₑ": 19, "effective_density_of_conduction_states_at_300_K_per_cm3": 2.2e+21, "conduction_bottom_at": "near k = (0.58, 0, −0.22)", "distance_to_the_next_conduction_band_of_its_spin_eV": 0.0, "distance_to_the_conduction_bottom_of_the_other_spin_eV": 2.22, "hole_mass_mₑ": 5.0, "hole_masses_by_direction_mₑ": {"along b": 3.2, "along a": 3.7, "normal to the ab plane": "over 50"}, "hole_density_of_states_mass_mₑ": 5.1, "effective_density_of_valence_states_at_300_K_per_cm3": 2.9e+20, "valence_top_at": "zone-boundary point k = (0.5, 0.5, −0.5)", "distance_to_the_next_valence_band_of_its_spin_eV": 0.02, "distance_to_the_valence_top_of_the_other_spin_eV": 0.28}, "ground_state": {"method": "r²SCAN+rVV10", "program": "dft", "energy_above_hull_meV_per_atom": 126, "magnetic_order": "ferromagnetic", "kind_of_order_is_decided_in_this_method": false}, "notes_on_the_results": {"notes": ["The conduction band comes within 0.02 eV of its bottom at the zone-boundary point k = (0.5, 0.5, −0.5) too.", "Electrons, whose edge lies at a point near k = (0.58, 0, −0.22): 69 mₑ along [101], 160 at 17° from [10−1] and 280 along b, with a harmonic mean of 120. Their band comes within 0.02 eV of that edge at the zone-boundary point k = (0.5, 0.5, −0.5), where the gap counts as direct. Their density-of-states mass, that of one band with both spins which would hold as many carriers as all their valleys do, is 19.5 mₑ. At the edge's own wavevector, the next band of its spin lies 0.03 eV higher. Among the states within 0.1 eV of the edge, that vertical distance falls to zero. The other spin's edge lies about 2.22 eV higher.", "Holes, whose edge lies at the zone-boundary point k = (0.5, 0.5, −0.5): 3.16 mₑ along b, 3.69 along a and 140 normal to the ab plane, with a harmonic mean of 5.04. Their density-of-states mass, that of one band with both spins which would hold as many carriers as all their valleys do, is 5.10 mₑ. At the edge's own wavevector, the next band of its spin lies 0.25 eV lower. Among the states within 0.1 eV of the edge, that vertical distance falls to about 0.02 eV. The other spin's edge lies about 0.28 eV lower.", "HSE06 puts the conduction bottom at zone-boundary point k = (0.5, 0.5, −0.5), so the electrons' masses may differ from these.", "HSE06 puts the valence top at Γ, so the holes' masses may differ from these.", "The gap of these bands, 1.42 eV, is well under HSE06's, 3.21, but HSE06 can overstate the gaps of such compounds, so either may be the nearer.", "The remaining notes are on the crystal's structure and ground state.", "Its volume ends 8% smaller and its cell's b ends 8% shorter than in the measured structure from which it began. The calculation leaves out thermal and zero-point expansion.", "The magnetic order is undecided, since the lowest states are too close to rank with confidence.", "The gap depends on the order: in r²SCAN+rVV10 and on the same k-points, another state, with opposed spins and no net moment, has a gap that is 0.07 eV wider."], "on_the_method": {"known_error": "We have no test on magnets or on crystals of molecules or on bands as narrow as its electrons' and holes', whose masses depend strongly on the functional, and whose real carriers often hop as small polarons."}}, "run_times": {"this_property": ["r²SCAN+rVV10 single point with band energies, 6 runs (38 atoms, 96 k-points, spin-polarised): from 66 s (bands at 1 k-point) to 4.1 min (bands at 218 k-points) on 16 vCPUs (Intel Xeon), summing to 16 min.", "BoltzTraP2, band interpolation and Boltzmann transport (38 atoms, 12 bands, 481 irreducible k-points): 7 s on 4 vCPUs (AMD EPYC).", "Together these used 4.4 vCPU-hours."]}}